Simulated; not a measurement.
{"formula": "YbRu3B2", "space_group": "P6/mmm", "property": "surface energy and work function", "of": {"face": "(1 1 -2 0)", "termination": "half a plane of Ru, with YbRuB2 at 1.37 Å beneath it as cut"}, "method": {"name": "r²SCAN on a slab", "program": "dft", "known_error": "In our r²SCAN tests on four faces of Fe and Ni, work functions were 0.25 to 1.0 eV too low, and Fe's mean surface energy matched measurement; other magnets' are untested."}, "notes": ["The slab was started in the crystal's magnetic order, and no other was tried at the face.", "Its f electrons can settle in other orbitals than the crystal's, which isn't checked directly. In our tests that moved a metal's surface energy by about 0.1 J/m², and made an oxide's far too high.", "The surface stress is rough: in our test on one face of a metal, it went from 0.8 to 1.9 N/m with the mesh and the thickness.", "The moments are sizes, for each element's outermost atoms, however deep those lie. Each is within a sphere whose radius is about 0.4 of its atom's shortest bond, so a change in that bond at the face changes the value by that alone.", "The cut leaves half of one plane on each side, and a face that ends in a whole plane can have very different values.", "The cut breaks 28.2 Yb–Ru (3.12 Å), 14.1 Ru–B (2.17 Å), 14.1 Ru–Ru (2.74 Å) and 14.1 Yb–B (3.17 Å) bonds per nm², for the two new faces together.", "The slab is bare and stoichiometric. A learned potential (PET-OMat) chose its cut and starting positions, from which r²SCAN relaxed it. A reconstruction may have been missed, and no other thickness was tried.", "The values leave out spin–orbit coupling.", "The remaining notes are on the crystal's structure and ground state.", "r²SCAN binds trivalent Yb too weakly, by about 0.6 eV for each Yb atom beyond its usual error, and divalent YbCl₂ by 0.4, in our tests against measurement. It also puts Yb's filled 4f levels too high, which narrows the gap of a compound of divalent Yb or closes it.", "r²SCAN can give a metal moments that are too large, or that the real one lacks, and can choose the wrong order."], "caution": "Some of these results are doubtful; see the notes after them.", "values": {"surface_energy_J_per_m2": 2.23, "work_function_eV": 3.93, "tensile_surface_stress_averaged_over_directions_N_per_m": 0.4, "outer_atoms_move_out_from_slab_middle_A": {"Ru": -0.04}, "moment_within_spheres_of_topmost_atoms_μB": {"Yb": 0.41}, "their_moment_within_spheres_in_the_crystal_μB": {"Yb": 0.42}}, "structure": {"cell": {"a": 5.487, "c": 2.98}, "sites": [["Yb", "1a", 0, 0, 0], ["Ru", "3g", 0.5, 0, 0.5], ["B", "2c", "1/3", "2/3", 0]], "relaxed_in": "r²SCAN", "starting_structure": "a measured one from the Crystallography Open Database", "slab": {"atoms": 24, "thickness_A": 11.0, "surface_cell": {"a": 2.98, "b": 9.5, "gamma": 90.0}}}, "ground_state": {"method": "r²SCAN", "program": "dft", "energy_above_hull_meV_per_atom": 0, "magnetic_order": "ferromagnetic", "kind_of_order_is_decided_in_this_method": false}, "notes_on_the_results": {"notes": ["Those differ slightly, which adds to the error of any difference between the runs, and can by itself fail a check.", "The final run, on a finer mesh than the relaxation's, leaves forces of up to 0.12 eV/Å, so the moves are rough.", "The remaining notes are on the crystal's structure and ground state.", "The magnetic order is undecided, since the lowest states are too close to rank with confidence.", "Spin–orbit coupling takes the ground state's density of states at the Fermi level from 0.98 to 1.40 per eV per atom. So large a change may come from a sharp peak, and is then unreliable."]}, "run_times": {"this_property": ["The learned potential PET-OMat, first guess at the structure, which DFT may not use (6 atoms): 12 s on 4 vCPUs (AMD EPYC).", "The learned potential PET-OMat, screening and relaxations of candidate slabs, 3 runs (at most 96 atoms): from 35 s (1 face) to 5.0 min (10 faces) on 16 vCPUs (AMD EPYC), summing to 6.8 min.", "r²SCAN relaxation in a fixed cell, 2 runs (spin-polarised, cell with vacuum): 62 s (18 atoms, 91 k-points, 5 steps) and 2.1 min (24 atoms, 52 k-points, 7 steps) on 16 vCPUs (AMD EPYC).", "r²SCAN single point, 3 runs (spin-polarised, cell with vacuum): from 84 s (18 atoms, 190 k-points) to 2.8 min (24 atoms, 114 k-points) on 16 vCPUs (AMD EPYC), summing to 5.8 min.", "r²SCAN single point, 3 runs (6 atoms, spin-polarised): from 2.1 min (2,200 k-points) to 13 min (2,660 k-points) on 4 vCPUs (AMD EPYC), summing to 24 min.", "r²SCAN single point, 2 runs (spin-polarised): 3.4 min (12 atoms, 1,320 k-points) and 11 min (24 atoms, 100 k-points, cell with vacuum) on 16 vCPUs (AMD EPYC).", "r²SCAN single point (48 atoms, 60 k-points, spin-polarised, cell with vacuum): 98 min on 32 vCPUs (Intel Xeon).", "r²SCAN relaxation in a fixed cell, with its SCF unconverged, 3 runs (spin-polarised, cell with vacuum): from 4.4 min (24 atoms, 49 k-points) to 31 min (48 atoms, 28 k-points) on 16 vCPUs (AMD EPYC), summing to 46 min.", "r²SCAN relaxation in a fixed cell, 2 runs (24 atoms, spin-polarised, cell with vacuum): 15 min (49 k-points, 4 steps) and 65 min (52 k-points, 5 steps) on 16 vCPUs (AMD EPYC).", "r²SCAN relaxation in a fixed cell (48 atoms, 28 k-points, spin-polarised, cell with vacuum, 7 steps): 3.1 h on 32 vCPUs (AMD EPYC).", "r²SCAN single point, with its SCF unconverged (48 atoms, 60 k-points, spin-polarised, cell with vacuum): 1.9 h on 16 vCPUs (AMD EPYC).", "Together these used 226 vCPU-hours.", "These runs were for 5 cuts of its faces together."]}}